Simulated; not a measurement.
{"formula": "Ta4AuC3", "space_group": "P6_3/mmc", "property": "plasma frequency and Fermi velocity", "method": {"name": "r²SCAN", "program": "The DFT code and BoltzTraP2 26.3.1", "known_error": "In our tests on 28 metals, its plasma frequencies missed the measured ones by 13% in the median and were mostly too high, most of all in the magnets Fe and FeSn, at 1.7 and 2.6 times the measured."}, "notes": ["BoltzTraP2 interpolated the bands from 644 irreducible k-points. The sums over the Fermi surface are at 300 K, without spin–orbit coupling. The plasma frequency is Drude's, unscreened. All electrons are taken to have one mean free path λ, which isn't calculated. Correlations that make electrons heavier are left out."], "structure": {"cell": {"a": 3.135, "c": 24.3}, "sites": [["Ta", "4e", 0, 0, 0.1562], ["Ta", "4f", "1/3", "2/3", 0.0548], ["Au", "2c", "1/3", "2/3", 0.25], ["C", "2a", 0, 0, 0], ["C", "4f", "1/3", "2/3", 0.6077]], "relaxed_in": "r²SCAN", "starting_structure": "a calculated one from the Open Quantum Materials Database"}, "values": {"plasma_frequency_eV": 4.25, "rms_fermi_velocity_1e5_m_per_s": 4.62, "resistivity_times_mean_free_path_1e-16_ohm_m2": 13.3, "lowest_plasma_frequency_eV": 3.08, "highest_plasma_frequency_eV": 4.73, "resistivity_times_mean_free_path_along_best_axis_1e-16_ohm_m2": 10.8, "resistivity_times_mean_free_path_along_worst_axis_1e-16_ohm_m2": 24.3}, "ground_state": {"method": "r²SCAN", "program": "dft", "energy_above_hull_meV_per_atom": 27, "magnetic_order": "none"}, "notes_on_the_results": {"notes": ["The plasma frequency is 4.73 eV in the ab plane and 3.08 along c, with a root mean square of 4.25. On their own k-mesh, these sums have 0.42 states per eV and atom at the Fermi level.", "The resistivity times λ is 10.8 × 10⁻¹⁶ Ω m² in the ab plane and 24.3 along c, with a harmonic mean of 13.3."]}, "run_times": {"this_property": ["r²SCAN single point with band energies, 7 runs (16 atoms, 294 k-points): from 10 s (bands at 54 k-points) to 33 s (bands at 644 k-points) on 16 vCPUs (AMD EPYC), summing to 2.4 min.", "BoltzTraP2, band interpolation and Boltzmann transport, 4 runs (16 atoms, 9 bands): from 5 s (255 irreducible k-points) to 9 s (644 irreducible k-points) on 4 vCPUs (AMD EPYC), summing to 30 s.", "Together these used 41 vCPU-minutes."]}}